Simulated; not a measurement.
{"formula": "BaF4", "space_group": "P2_1/m", "property": "surface energy and band edges", "of": {"face": "(1 0 1)", "termination": "0.5 F (out of 2 F), with 1.5 F (out of 2 F) at 1.64 Å and Ba at 2.66 Å beneath it as cut"}, "method": {"name": "r²SCAN on a slab, with HSE06 for the band edges that are marked so", "program": "dft", "known_error": "In our tests on ten faces, ionisation energies were on average 0.4 eV off in HSE06 and 0.8 in r²SCAN, and up to 1.1 and 1.7 too low (MgO), and seven faces' affinities 0.3 and 0.4 eV off on average, and up to 0.9 and 1.2; the surface energy is untested."}, "notes": ["The cut isn't flat, but goes round some atoms.", "The slab is bare and stoichiometric. A learned potential (PET-OMat) chose its cut and starting positions, from which r²SCAN relaxed it, with its middle held. A reconstruction may have been missed.", "The remaining notes are on the crystal's structure and ground state.", "The gap of a halide in r²SCAN is typically 25 to 35% too narrow, by our tests."], "values": {"surface_energy_J_per_m2": 0.36, "ionisation_energy_eV": 8.34, "electron_affinity_eV": 6.24, "ionisation_energy_hse06_eV": 8.89, "electron_affinity_hse06_eV": 5.76, "gap_at_face_eV": 2.1, "tensile_surface_stress_averaged_over_directions_N_per_m": 1.3, "outer_atoms_move_out_from_slab_middle_A": {"F": 0.07}}, "structure": {"cell": {"a": 4.569, "b": 4.696, "c": 6.552, "beta": 92.22}, "sites": [["Ba", "2e", 0.2491, 0.25, 0.2516], ["F", "2e", 0.1072, 0.25, 0.6792], ["F", "2e", 0.3976, 0.25, 0.8244], ["F", "2e", 0.7352, 0.25, 0.4928], ["F", "2e", 0.7657, 0.25, 0.0082]], "relaxed_in": "r²SCAN", "starting_structure": "a calculated one from the Open Quantum Materials Database", "slab": {"atoms": 50, "thickness_A": 18.4, "surface_cell": {"a": 4.7, "b": 8.13, "gamma": 90.0}}}, "ground_state": {"method": "r²SCAN", "program": "dft", "energy_above_hull_meV_per_atom": 12, "magnetic_order": "none"}, "notes_on_the_results": {"notes": ["The cut breaks 26.2 Ba–F (2.67 to 2.91 Å) bonds per nm², besides 5.2 F–F (2.03 Å) contacts, for the two new faces together.", "The remaining notes are on the crystal's structure and ground state.", "The crystal's structure is within 0.1 Å of space group R-3m.", "The crystal's relaxation began in space group P-1 with 10 atoms in the primitive cell, and ended within 0.03 Å of the higher symmetry of space group P2_1/m."]}, "run_times": {"this_property": ["The learned potential PET-OMat, first guess at the structure, which DFT may not use (10 atoms): 8 s on 4 vCPUs (AMD EPYC).", "The learned potential PET-OMat, screening and relaxations of candidate slabs, 3 runs (at most 128 atoms): from 74 s (1 face) to 7.2 min (13 faces) on 16 vCPUs (Intel Xeon), summing to 9.9 min.", "r²SCAN relaxation in a fixed cell, 7 runs (cell with vacuum): from 17 s (30 atoms, 8 k-points, 9 steps) to 70 s (30 atoms, 8 k-points, 43 steps) on 16 vCPUs, summing to 3.8 min.", "r²SCAN single point, 8 runs: from 5 s (10 atoms, 240 k-points) to 34 s (50 atoms, 20 k-points, cell with vacuum) on 16 vCPUs, summing to 1.9 min.", "r²SCAN single point, 6 runs: from 9 s (10 atoms, 105 k-points) to 24 s (30 atoms, 6 k-points, cell with vacuum) on 4 vCPUs (Intel Xeon), summing to 1.7 min.", "r²SCAN single point with band energies, 3 runs (50 atoms, bands at 29 k-points, cell with vacuum): from 27 s (20 k-points) to 51 s (15 k-points) on 16 vCPUs, summing to 2.0 min.", "r²SCAN single point with band energies, 2 runs (10 atoms, bands at 1 k-point): 9 s (60 k-points) and 10 s (64 k-points) on 4 vCPUs (Intel Xeon).", "HSE06 single point with band energies (10 atoms, 64 k-points, bands at 8 k-points): 17 s on 16 vCPUs (AMD EPYC).", "HSE06 single point, 3 runs (30 atoms, 6 k-points, cell with vacuum): 18 to 48 s each on 16 vCPUs (Intel Xeon), summing to 1.8 min.", "Together these used 5.4 vCPU-hours.", "These runs were for 4 cuts of its faces together."]}}